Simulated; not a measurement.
{"formula": "MnAsO4", "space_group": "Pnc2", "property": "magnetic ground state among collinear orders", "method": {"name": "r²SCAN+U (U = 1.7 eV on Mn)", "program": "dft", "known_error": "On oxides and halides with a U in our tests, it told rightly whether a magnet has a net moment or is an antiferromagnet in 158 of 184, missed measured ordered moments by 0.3 μB on average, and gave an order to 10 of 11 that really have none. Its competing phases and elements may have used any of our builds. Put on one zero, their energies agreed within 0.13 meV per atom in nine of ten, but about one magnetic run in fifty ended in another state."}, "notes": ["The moments are spins alone, and a site's is that within a sphere whose radius is about 0.4 of its atom's shortest bond.", "A label such as O1 counts that element's sites, in the structure's order.", "In our tests on oxides, the gap in r²SCAN with a U missed measured ones by 0.5 eV on average, and was about as often too wide as too narrow."], "caution": "Some of these results are doubtful; see the notes after them.", "structure": {"cell": {"a": 5.074, "b": 4.348, "c": 5.212}, "sites": [["Mn", "2a", 0, 0, 0], ["As", "2b", 0.5, 0, 0.3035], ["O", "4c", 0.1868, 0.2069, 0.2703], ["O", "4c", 0.3553, 0.7474, 0.5428]], "relaxed_in": "r²SCAN+U (U = 1.7 eV on Mn)", "starting_structure": "a calculated one from the Alexandria database"}, "values": {"magnetic_order": "antiferromagnetic", "kind_of_order_is_decided_in_this_method": true, "net_moment_μB_per_formula_unit": 0.0, "site_moments_μB": {"Mn": [3.37, -3.37], "O1": [0.04, -0.04], "O2": [0.04, -0.04]}, "list_of_orders": [{"order": "the ground state's order (spins opposed in none of the Mn–Mn pairs at 3.40 Å, none at 4.35 Å and all at 5.07 Å)", "energy_meV_per_magnetic_atom": -1.5}, {"order": "parallel spins", "energy_meV_per_magnetic_atom": 0}, {"order": "spins opposed in half of the Mn–Mn pairs at 3.40 Å, none at 4.35 Å and all at 5.07 Å", "energy_meV_per_magnetic_atom": 3.2}, {"order": "spins opposed in half of the Mn–Mn pairs at 3.40 Å, all at 4.35 Å and none at 5.07 Å", "energy_meV_per_magnetic_atom": 6.3}, {"order": "spins opposed in all of the Mn–Mn pairs at 3.40 Å, none at 4.35 Å and all at 5.07 Å", "energy_meV_per_magnetic_atom": 11.1}]}, "ground_state": {"method": "r²SCAN+U", "program": "dft", "energy_above_hull_meV_per_atom": 93}, "notes_on_the_results": {"notes": ["By their coarse meshes of k-points, the list's energies can be several meV off.", "The crystal lies 93 meV per atom above another structure of this formula, a measured one (COD 4344916) in space group P2_1/c.", "Spins are parallel out to 4.35 Å, and opposed in all of the Mn–Mn pairs at 5.07 Å and in none at 5.21 Å. The spins form alternating (100) layers, 5.1 Å apart.", "This is the lowest state found from ten collinear starts. The list's distances and energies, per Mn, are from rougher runs with fewer k-points, on the structure relaxed from parallel spins. With the two compared states relaxed and with the full k-points, this state lies 1.7 meV per Mn below parallel spins. The list leaves out further states, from +6.8 up. In the list, the state at 0 is a metal.", "The electrons with a U may settle in several states, and this is the lowest that a search found in this cell."]}}